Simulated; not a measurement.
{"formula": "AuBi", "space_group": "P6_3/mmc", "property": "relaxed structure and formation energy", "method": {"name": "r²SCAN+rVV10", "program": "dft", "known_error": "On compounds with a large volume per atom in our tests, it missed measured formation enthalpies by 0.06 eV per atom and volumes by 1.7% on average. Its competing phases and elements may have used one too. Put on one zero, their energies agreed within 0.13 meV per atom in nine of ten, but about one magnetic run in fifty ended in another state."}, "notes": ["A learned potential took the relaxation's first steps, and DFT finished it. No distortion of lower symmetry was looked for, except any that an order of spins or orbitals brings, so the crystal may be unstable against one.", "The values with spin–orbit coupling rest on a further run, with no atom moved. All the others leave it out. In our tests on four compounds of Pb, formation energies lay 0.12 eV per atom below measured enthalpies on average without the coupling, and 0.03 below with it.", "The hull is built from a list of measured and predicted phases of these elements, in the same method. Most of those were relaxed by a learned potential and then loosely by DFT, which in a few left the potential's cell as it was.", "In our tests the cohesive energies of 22 transition metals missed by 0.4 eV per atom on average, and a compound carries its elements' errors in proportion.", "Without spin–orbit coupling, which lowers free atoms of Tl, Pb, Bi and Po, the cohesive energy is too high.", "The states at the Fermi level are averaged over about 0.1 eV.", "The formation energy is relative to fcc Au and rhombohedral Bi."], "structure": {"cell": {"a": 4.577, "c": 5.557}, "sites": [["Au", "2a", 0, 0, 0], ["Bi", "2c", "1/3", "2/3", 0.25]], "relaxed_in": "r²SCAN+rVV10", "before_relaxation": {"source": "a calculated one from the Alexandria database", "space_group": "P6_3/mmc", "cell": {"a": 4.654, "c": 5.627}, "sites": [["Au", "2a", 0, 0, 0], ["Bi", "2c", "1/3", "2/3", 0.25]]}}, "values": {"formation_energy_eV_per_atom": -0.004, "energy_above_hull_meV_per_atom": 0, "cohesive_energy_eV_per_atom": 3.18, "band_gap_eV": 0.0, "states_at_fermi_level_per_eV_per_atom": 0.41, "unenhanced_sommerfeld_coefficient_mJ_per_K2_per_mol_of_atoms": 0.96, "density_g_per_cm3": 13.37, "volume_Å3_per_atom": 25.21, "magnetic_order": "none", "formation_energy_with_spin_orbit_eV_per_atom": 0.037, "band_gap_with_spin_orbit_eV": 0.0, "states_at_fermi_level_with_spin_orbit_per_eV_per_atom": 0.4, "dimensions_of_bonding": 3, "is_polar": false, "nearest_neighbours_Å": {"Au–Au": 2.78, "Au–Bi": 2.99}, "neighbours": {"Au": "2 Au at 2.78 Å and 6 Bi at 2.99 Å", "Bi": "6 Au at 2.99 Å"}, "shortest_distances_of_other_pairs_Å": {"Bi–Bi": 3.83}, "lowest_mixture_of_other_formulas": [{"formula": "AuBi2", "space_group": "Pa-3", "share_of_atoms": 0.75, "formation_energy_eV_per_atom": -0.003, "structure_is_by_analogy": true}, {"formula": "Au", "share_of_atoms": 0.25}], "energy_above_that_mixture_meV_per_atom": -1}, "notes_on_the_results": {"notes": ["Another structure of this formula, one from Alexandria in space group P2_1/m, is level with the crystal, and its volume is about 5% smaller.", "The relaxed crystal is itself among the listed phases, one from Alexandria.", "No lower state came from starting with parallel spins."]}, "run_times": {"relaxation_and_ground_state": ["The learned potential PET-MAD, first guess at the structure, which DFT may not use (4 atoms): 15 s on 4 vCPUs (Intel Xeon).", "r²SCAN+rVV10 single point, 4 runs (4 atoms): from 6 s (448 k-points, spin-polarised, light settings) to 14 s (100 k-points, spin-polarised) on 4 vCPUs (AMD EPYC), summing to 39 s.", "r²SCAN+rVV10 relaxation (4 atoms, 448 k-points, 5 steps): 12 s on 4 vCPUs (AMD EPYC).", "r²SCAN+rVV10 relaxation (4 atoms, 2,700 k-points, 5 steps): 10 s on 16 vCPUs (AMD EPYC).", "r²SCAN+rVV10 single point with band energies (4 atoms, 567 k-points, bands at 176 k-points): 20 s on 4 vCPUs (AMD EPYC).", "r²SCAN+rVV10 single point with density of states (4 atoms, 1,859 k-points): 16 s on 4 vCPUs (AMD EPYC).", "r²SCAN+rVV10+SOC single point with density of states (4 atoms, 1,859 k-points): 13 s on 16 vCPUs (AMD EPYC).", "Together these used 13 vCPU-minutes."]}}